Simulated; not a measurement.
{"formula": "Mg2TiIr5B2", "space_group": "P4/mbm", "property": "Seebeck coefficient against doping and temperature", "of": {"carriers": "electrons"}, "method": {"name": "Boltzmann equation at a constant relaxation time, on HSE06's bands with spin–orbit coupling, as our own script fitted them to its levels and r²SCAN's", "program": "The DFT code and BoltzTraP2 26.3.1", "known_error": "In our tests on five undoped semimetals at 300 K, it had the wrong sign in two, and missed the measured coefficients by 8 to 79 μV/K, while it gave another, Fe₂VAl, a false gap of about 1 eV. In later tests with the DFT code on ScAs and WSi₂, whose bands overlap by over 1 eV, it had the right signs, and missed their small coefficients by up to 7 μV/K. Our only test on a doped crystal whose bands overlap by over 0.1 eV in r²SCAN was Cu₃SbSe₄, which is really a semiconductor, and there it missed measured coefficients by up to 370 μV/K."}, "notes": ["Each mass is that of one parabolic band with as many electrons and the same conductivity or Seebeck coefficient. Those are of the electrons alone, and count the undoped crystal's own among them. The Seebeck mass is null where no such band was found.", "The values without an axis are for grains of all orientations side by side.", "While one sign of carrier conducts, the coefficient depends on how the relaxation time changes with energy, and not on its length. The second set of values has scattering in proportion to the density of states, which in doped crystals missed measurements by more, nearly always falling short, and sometimes had the wrong sign. Among undoped semimetals it had the measured sign in CoSi, NbP, NbAs, TaAs and ScAs, but on r²SCAN's bands not in Fe₂VAl.", "Doping only moves the Fermi level in the static crystal's bands, which is crude at 10²¹ per cm³. Phonon drag and polarons are left out, and whether the crystal can be so doped or so heated isn't calculated."], "caution": "Some of these results are doubtful; see the notes after them.", "values": {"seebeck_coefficient_microvolt_per_K": null}, "structure": {"cell": {"a": 9.458, "c": 2.947}, "sites": [["Mg", "4g", 0.1771, 0.6771, 0], ["Ti", "2a", 0, 0, 0], ["Ir", "2c", 0, 0.5, 0.5], ["Ir", "8j", 0.071, 0.2164, 0.5], ["B", "4g", 0.3763, 0.8763, 0]], "relaxed_in": "r²SCAN", "starting_structure": "a calculated one from the Materials Project"}, "ground_state": {"method": "r²SCAN", "program": "dft", "energy_above_hull_meV_per_atom": 8, "magnetic_order": "none"}, "notes_on_the_results": {"notes": ["The fit to HSE06's levels misses by more than our check allows. So the figures are only a guide, and aren't counted as this crystal's values.", "The bands are r²SCAN's, corrected by a fit to HSE06's own levels at 60 k-points. Near the edges the fit misses a point that is left out of it by about 41 meV, on average.", "The bands have an overlap of 2.34 eV, against an overlap of 1.62 eV in r²SCAN with spin–orbit coupling. A narrow gap or an overlap can change much with the method, and these results with it. HSE06 was made self-consistent on a thin k-mesh, which can widen a narrow gap by about 0.05 eV.", "Within 0.3 eV of their bottom, the conduction bands have minima at a point near k = (0.5, 0.5, 0.12) (2 valleys). Here k is in the reciprocal axes of the conventional cell. Valleys with a barrier of under 15 meV between them count as one.", "BoltzTraP2 interpolated the bands from 633 k-points that symmetry leaves distinct, and misses further points in and around the overlap by about 7 meV.", "If the real crystal has a gap, even HSE06 may leave it too narrow or closed, since the structure was relaxed without one, which can move the bonds that set it.", "The undoped crystal's own electrons and holes change the coefficient by 10 μV/K or more up to 10²¹ per cm³ at 300 K, up to 10²¹ at 600 K and up to 10²¹ at 900 K, and the second set's often at heavier doping and lower temperature too. Those values, of which some even have their sign reversed, hang on the overlap, and on giving electrons and holes the same relaxation time.", "The undoped values hang on the overlap, and the coefficient above all on the assumption that electrons and holes have the same relaxation time.", "No doping that was calculated gives the coefficient the carriers' own sign, so they have no power factor."]}, "run_times": {"this_property": ["r²SCAN+SOC single point with band energies, 19 runs (20 atoms, 180 k-points): from 26 s (bands at 4 k-points) to 80 s (bands at 51 k-points) on 16 vCPUs (AMD EPYC), summing to 16 min.", "Gaussian-process model of a hybrid's correction to the bands, 5 runs: 1 to 2 s each on 4 vCPUs (AMD EPYC), summing to 9 s.", "HSE06+SOC single point with band energies, 8 runs (20 atoms, 12 k-points, light settings): from 63 s (bands at 6 k-points) to 81 s (bands at 9 k-points) on 32 vCPUs (AMD EPYC), summing to 9.3 min.", "BoltzTraP2, band interpolation and Boltzmann transport (20 atoms, 34 bands, 633 irreducible k-points): 17 s on 4 vCPUs (AMD EPYC).", "BoltzTraP2, band interpolation and search for valleys (20 atoms, 34 bands, 633 irreducible k-points): 10 s on 4 vCPUs (AMD EPYC).", "Together these used 9.3 vCPU-hours."]}}